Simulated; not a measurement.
{"property": "core-level binding energies and their shifts (XPS)", "surface": "bare Ru(0001)", "species": "BCl3 (boron trichloride), after a reaction on the surface. It is split into BCl2 (bonded to the surface's Ru) and Cl (bonded to the surface's Ru). Within the adsorbate 1 B–Cl bond opened.", "structure_from": "r²SCAN+rVV10 in our DFT code relaxed it, after a search with a learned potential. That search was for the whole adsorbate and met this product on the way, so other products may lie lower, and the barrier to it wasn't calculated. In that functional it lies at -2.94 eV from the clean slab and the free adsorbate.", "series": ["Core levels of the products of the adsorption of chlorinating gases on bare Ru(0001), changing the gas", "Core levels of the products of the adsorption of compounds of B on bare Ru(0001), changing the ligands", "Core levels of the products of the adsorption of the compounds MCl3 on bare Ru(0001), changing the central atom M", "Core levels of the products of the adsorption of BCl3 on the close-packed faces of bare metals, changing the metal", "Core levels of the products of the adsorption of BCl3 on the metals, nitrides and oxides that meet in selective deposition, changing the surface", "Core levels of the products of the adsorption of BCl3 on Ru(0001), changing how the surface is ended"], "slab": "The slab was cut from the bulk crystal, with 4 atomic layers. The lowest 2 are held at the bulk's places. Here its cell has 64 Ru, B and 3 Cl in all, on 1.01 nm², which makes 0.99 of the added species per nm².", "definition": "A binding energy is the energy that takes one electron out of that atom's core shell, with the other electrons relaxed and the nuclei held, as in the main line of an X-ray photoelectron spectrum (XPS). It counts from the Fermi level. For a shift from a gas, the clean face's work function is added. A shift is this line less the other, so that a positive one is a higher binding energy. Its initial-state part is the change in the depth of the shell's Kohn–Sham level without a hole, and its final-state part is the rest, which is negative where the hole is better screened. Satellites, multiplets and vibrations are left out.", "method": "Plane-wave PAW DFT in VASP 6.6.1, in r²SCAN, RPBE and PBEsol, all on that one structure, with a cutoff of 450 eV, real-space projectors, Gaussian smearing of 0.15 eV, a shifted 3×3 mesh, and the Coulomb kernel cut off across the vacuum. The PAW files are Ru, B and Cl_GW. Each energy is the difference of two self-consistent total energies, with and without the hole (ΔSCF). The hole is spherical and has no spin, and the rest of the core is frozen. The runs have no spin. The electron goes to the Fermi level. Our own classical correction, for a charge and its mirror image with the calculated dipole, takes out the repulsion of the hole's periodic images. Charges are Bader's, from critic2, and count the hole's own. They're only a rough guide to a shift, since a hole makes its atom's basin swell, and the border between two atoms of one element moves easily. So a species' gain of Bader electrons overstates what the hole draws from the slab, most of all where its atom is bonded to the surface. A bond here is a distance within about 0.4 Å of the sum of two covalent radii.", "scale": "The calculation gives only differences, so each functional is made to match one measured line of each element, which no shift depends on: B 1s at 199.98 eV in BCl3 gas (as given by Beach, 1985); Cl 2p3/2 at 207.39 eV in HCl gas (as given by Beach, 1985); Ru 3d5/2 at 280 eV from the Fermi level in ruthenium (as given by the X-Ray Data Booklet).", "known_errors": "Our lab check was on faces of metals, clean and with atoms or small molecules. r²SCAN missed 19 measured shifts of the substrate's own top atoms by 0.07 eV on average, or 20% of their mean size (RPBE by 0.06 eV and PBEsol by 0.06 eV), and by 0.1 at most, and had the right sign in 15 of the 15 of 0.2 eV or more. It missed 34 binding energies by 0.20 eV on average, or 0.05% (RPBE by 0.26 eV and PBEsol by 0.27 eV), and by 0.7 at most. In a change of those from one species or surface to another it missed by 0.29 eV, or 23% of the changes' mean size. That met our own marks. It had no case like this one, with such a species on this sort of substrate, so these values' errors may be larger. On the molecules by which we chose the PAW files, r²SCAN's shifts differed on average from those of all-electron PySCF, whose whole core relaxes, by 0.10 eV for B (3%; 5 molecules; 0.12 eV in the final-state part alone), 0.09 eV for Cl (3%; 7 molecules; 0.03 eV in the final-state part alone) and 0.34 eV for Ru (5%; 3 molecules; 0.07 eV in the final-state part alone). In tests on Al, Cu or Ru, a line moved by 0.02 eV on average and 0.07 at most with the holes twice as far apart, at the same coverage (6 holes, in PBEsol); by 0.01 eV on average and 0.02 at most with a finer k-mesh (6 holes, in PBEsol); by 0.04 eV on average and 0.14 at most with a cutoff of 600 eV and exact projectors (6 holes, in r²SCAN). At the top of a tall species the holes' distance moved one by 0.11 eV. No thicker slab of a metal was tested. No shift of a surface species from a free molecule was checked against measurements, and such a one also has the error of the face's vacuum level. The lines are for this coverage, and include the field of the species in the other cells. In three PBEsol tests outside metals, a quarter of the coverage moved a line by 0.14 to 0.37 eV, or 14 to 27% of the species' change to the vacuum level. A line also depends on its structure: bonds 0.02 Å shorter moved one molecule's Hf 4f by 0.22 eV.", "substrate": {"about": "Its own lines are of a hole in a supercell of 96 atoms of the bulk crystal, at the slab's calculated lattice. The scales' crystals have lattices of their own, so even a pure metal's line can differ a little from the one that sets its scale.", "binding_energy_eV": {"Ru 3d5/2": {"r²SCAN": 279.99, "RPBE": 280.0, "PBEsol": 279.99}}, "clean_face's_work_function_eV": {"r²SCAN": 5.05, "RPBE": 4.87, "PBEsol": 5.17}, "work_function_with_the_species_in_r²SCAN_eV": 4.88}, "lines": [{"line": "B 1s", "atom": "B1", "which_is": "B in BCl2, bonded to 2 Cl, and to 3 Ru of the surface", "atoms_like_it_with_itself": 1, "bond_lengths_ang": {"Cl": [1.88, 1.89], "surface Ru": [2.07, 2.26, 2.31]}, "height_over_the_clean_face's_outermost_heavy_atom_ang": 1.6, "binding_energy_eV": {"r²SCAN": 190.03, "RPBE": 190.36, "PBEsol": 190.36}, "shifts": [{"from": "free BCl3's B bonded to 3 Cl", "eV": {"r²SCAN": -4.9, "RPBE": -4.75, "PBEsol": -4.45}, "initial-state_part_in_r²SCAN_eV": -1.33, "final-state_part_in_r²SCAN_eV": -3.57}], "in_r²SCAN": {"bader_charge_without_and_with_the_hole_e": [0.9, -0.13], "species'_gain_of_bader_electrons_with_the_hole": 1.29, "correction_for_the_hole's_images_already_included_eV": 0.0}}, {"line": "Cl 2p3/2", "atom": "Cl2", "which_is": "Cl, bonded to 3 Ru of the surface", "atoms_like_it_with_itself": 1, "bond_lengths_ang": {"surface Ru": [2.46, 2.48, 2.49]}, "height_over_the_clean_face's_outermost_heavy_atom_ang": 1.9, "binding_energy_eV": {"r²SCAN": 198.8, "RPBE": 198.88, "PBEsol": 198.93}, "shifts": [{"from": "free BCl3's Cl bonded to B", "eV": {"r²SCAN": -3.03, "RPBE": -3.04, "PBEsol": -2.76}, "initial-state_part_in_r²SCAN_eV": 0.56, "final-state_part_in_r²SCAN_eV": -3.59}], "in_r²SCAN": {"bader_charge_without_and_with_the_hole_e": [-0.47, -0.03], "species'_gain_of_bader_electrons_with_the_hole": 0.61, "correction_for_the_hole's_images_already_included_eV": -0.01}}, {"line": "Cl 2p3/2", "atom": "Cl3", "which_is": "Cl in BCl2, bonded to B, and to Ru of the surface", "atoms_like_it_with_itself": 2, "bond_lengths_ang": {"B": [1.88], "surface Ru": [2.48]}, "height_over_the_clean_face's_outermost_heavy_atom_ang": 2.5, "binding_energy_eV": {"r²SCAN": 199.12, "RPBE": 199.15, "PBEsol": 199.16}, "shifts": [{"from": "free BCl3's Cl bonded to B", "eV": {"r²SCAN": -2.71, "RPBE": -2.77, "PBEsol": -2.53}, "initial-state_part_in_r²SCAN_eV": 0.51, "final-state_part_in_r²SCAN_eV": -3.22}], "in_r²SCAN": {"bader_charge_without_and_with_the_hole_e": [-0.62, -0.07], "species'_gain_of_bader_electrons_with_the_hole": 0.7, "correction_for_the_hole's_images_already_included_eV": -0.02}}, {"line": "Ru 3d5/2", "atom": "Ru4", "which_is": "surface Ru bonded to 9 Ru, and to B and Cl of the species", "atoms_like_it_with_itself": 2, "bond_lengths_ang": {"Ru": "2.60 to 2.80", "species B": [2.26], "species Cl": [2.48]}, "height_over_the_clean_face's_outermost_heavy_atom_ang": 0.1, "binding_energy_eV": {"r²SCAN": 279.78, "RPBE": 279.79, "PBEsol": 279.8}, "shifts": [{"from": "the substrate's own line", "eV": {"r²SCAN": -0.22, "RPBE": -0.21, "PBEsol": -0.19}, "initial-state_part_in_r²SCAN_eV": -0.2, "final-state_part_in_r²SCAN_eV": -0.02}], "in_r²SCAN": {"bader_charge_without_and_with_the_hole_e": [0.07, -0.22], "correction_for_the_hole's_images_already_included_eV": 0.0}}, {"line": "Ru 3d5/2", "atom": "Ru5", "which_is": "surface Ru bonded to 9 Ru, and to B of the species", "atoms_like_it_with_itself": 1, "bond_lengths_ang": {"Ru": "2.61 to 2.80", "species B": [2.07]}, "height_over_the_clean_face's_outermost_heavy_atom_ang": 0.0, "binding_energy_eV": {"r²SCAN": 279.59, "RPBE": 279.6, "PBEsol": 279.6}, "shifts": [{"from": "the substrate's own line", "eV": {"r²SCAN": -0.41, "RPBE": -0.39, "PBEsol": -0.4}, "initial-state_part_in_r²SCAN_eV": -0.39, "final-state_part_in_r²SCAN_eV": -0.02}], "in_r²SCAN": {"bader_charge_without_and_with_the_hole_e": [-0.06, -0.38], "correction_for_the_hole's_images_already_included_eV": 0.0}}, {"line": "Ru 3d5/2", "atom": "Ru6", "which_is": "surface Ru bonded to 9 Ru, and to Cl of the species", "atoms_like_it_with_itself": 3, "bond_lengths_ang": {"Ru": "2.58 to 2.74", "species Cl": [2.46]}, "height_over_the_clean_face's_outermost_heavy_atom_ang": 0.0, "binding_energy_eV": {"r²SCAN": 279.74, "RPBE": 279.76, "PBEsol": 279.78}, "shifts": [{"from": "the substrate's own line", "eV": {"r²SCAN": -0.25, "RPBE": -0.24, "PBEsol": -0.21}, "initial-state_part_in_r²SCAN_eV": -0.2, "final-state_part_in_r²SCAN_eV": -0.05}], "in_r²SCAN": {"bader_charge_without_and_with_the_hole_e": [0.08, -0.2], "correction_for_the_hole's_images_already_included_eV": 0.0}}], "agreement_of_the_functionals": {"shifts_whose_sign_they_agree_on": 6, "shifts_whose_sign_they_disagree_on": 0, "their_mean_span": "0.17 eV, or 9% of the shifts' mean size"}, "clean_face's_top_atoms'_binding_energies_in_r²SCAN_eV": ["Ru bonded to 9 Ru, 0.0 Å deep: 279.65", "Ru bonded to 12 Ru, 2.0 Å deep: 280.16"], "structure": {"about": "In Å, with z along the outward normal. The atoms with lines are numbered, and the rest of the species and the slab's nearest atoms follow.", "cell_ang": [[10.788, 0.0, 0.0], [-5.394, 9.343, 0.0], [0.0, 0.0, 19.0]], "atoms": ["B1 0.00 0.00 0.00", "Cl2 3.94 0.93 0.37", "Cl3 0.21 1.60 0.95", "Ru4 -1.54 -0.68 -1.50", "Ru5 1.24 -0.68 -1.51", "Ru6 5.27 1.68 -1.56", "Cl -1.26 -1.05 0.94", "Ru -0.14 1.75 -1.50", "Ru 3.90 -0.64 -1.55", "Ru 2.60 1.70 -1.57", "Ru 5.27 0.13 -3.62", "Ru 3.92 2.48 -3.62", "Ru 6.62 2.47 -3.61", "Ru -2.83 0.14 -3.61", "Ru 1.22 -2.20 -3.64", "Ru -1.47 -2.20 -3.61", "Ru -0.12 0.13 -3.60", "Ru 2.56 0.13 -3.64", "Ru -4.18 -0.66 -1.58", "Ru 2.55 -2.97 -1.57", "Ru -2.84 -3.00 -1.58", "Ru 7.94 1.71 -1.57", "Ru -0.13 -3.01 -1.57", "Ru 6.63 4.04 -1.57", "Ru 3.91 4.07 -1.57"]}, "run_times": ["the ground state of a slab in VASP, in PBEsol and then RPBE and then r²SCAN (68 atoms): 2,075 s on 16 vCPUs (AMD EPYC).", "a core hole of a slab in VASP, in PBEsol and then RPBE and then r²SCAN, 6 runs (68 atoms): 1,145 to 1,660 s each on 16 vCPUs (AMD EPYC, Intel Xeon)."]}